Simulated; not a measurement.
{"material": "amorphous Sn₄₀Zn₂₉Al₁₈Ga₁₃ oxide", "family": "amorphous oxide semiconductors", "design": {"base": "Sn", "second": "Ga", "second_percent": 13, "third": "Al", "third_percent": 18, "fourth": "Zn", "fourth_percent": 29}, "nominal_atomic_percent": {"Al": 7.05, "Ga": 5.09, "O": 60.86, "Sn": 15.66, "Zn": 11.35}, "method": "One cell of this glass, which learned potentials quenched from the melt and DFT then relaxed. One cell's values scatter about the glass's. Springs kept the hot anions from pairing. So fast a quench leaves more disorder than a real glass has, and the composition may really crystallise or unmix. VASP then calculated the cells in r²SCAN+rVV10 at one k-point, without spin. A cell counts as relaxed if no force is over 0.15 eV/Å. A learned potential proposes how the ions follow a strain or a field, and directions in which it slides are pinned. That can leave one cell's modulus a fifth too high. The moduli are Voigt's averages, an upper bound. Neighbours are counted within 1.32 times the cation's usual distance to its three nearest anions, and their means are over the cations. The mean bond length averages each kind of bond's median. The formation energy is from the elements' crystals and molecules, whose runs had their own cutoff and k-meshes, with no correction. The electrons' responses are plain r²SCAN's. The spectrum is of independent electrons on a finer mesh, with the empty bands raised by HSE06's shift. Tauc's line is fitted where α is 30,000 to 200,000 per cm, and no gap is given where it ends well below the cells' lowest transitions. The index is at 633 nm, from ε∞ in a finite field, with that spectrum's dispersion.", "check_against_measurements": {"summary": "Against measurements on dense films and bulk glasses of oxides and oxynitrides, this method's mean error, and its root-mean-square error in a change, were: density 1% low and 5% (45 cases); Young's modulus 18% low and 21% (29 cases); index 1% high and 3% (34 cases); dielectric constant κ 3% low and 37% (76 cases); Tauc gap 13% low and 23% (31 cases, and 1 with no value). Over amorphous materials of all sorts, they were 1% high and 2% for 50 bond lengths, and 1% high and 13% for 53 coordination numbers. No formation energy or thermal conductivity was compared.", "properties": {"density": {"bar": "met", "least_change_taken_as_resolved": "12%"}, "Young's modulus": {"bar": "missed, with an error in a change of 21% (23% among films), against a bar of 11% and 64% for predicting no change", "least_change_taken_as_resolved": "26%"}, "refractive index": {"bar": "missed, with an error in a change of 4.1% among films, against a bar of 3.5% and 19% for predicting no change", "least_change_taken_as_resolved": "7%"}, "dielectric constant κ": {"bar": "missed, with an error in a change of 37% (45% among films), against a bar of 15% and 90% for predicting no change", "least_change_taken_as_resolved": "57%"}, "mean bond length": {"bar": "missed, with an error in a change of 2.7% among films, against a bar of 2% and 22% for predicting no change", "least_change_taken_as_resolved": "4%"}, "mean coordination number": {"bar": "missed, with an error in a change of 13% (15% among films), against a bar of 10% and 69% for predicting no change", "least_change_taken_as_resolved": "17%"}}}, "atoms_in_the_cell": {"Al": 7, "Ga": 5, "O": 59, "Sn": 15, "Zn": 11}, "density_g_per_cm3": 5.706, "mean_coordination": 5.026, "mean_bond_length_angstrom": 1.979, "formation_energy_ev_per_atom": -2.001, "failures": ["It gave no elastic constants. They came out unstable, which this method's noise can cause."], "structure_from_the_learned_potential": {"cubic_cell_side_angstrom": 10.519, "positions_angstrom": {"Al": [[0.013, 0.172, 3.885], [9.861, 1.377, 0.981], [9.565, 8.255, 5.12], [9.71, 8.739, 1.749], [5.403, 4.004, 3.365], [3.624, 6.938, 8.808], [4.423, 4.54, 6.62]], "Ga": [[4.657, 2.441, 8.489], [4.3, 6.809, 4.921], [4.958, 9.763, 1.447], [6.729, 8.111, 3.476], [1.913, 9.38, 8.29]], "O": [[10.141, 0.004, 2.093], [9.39, 10.064, 5.104], [8.545, 3.947, 4.98], [0.719, 4.581, 4.54], [7.141, 1.626, 5.949], [1.764, 10.498, 4.336], [3.772, 8.532, 1.917], [10.204, 8.431, 3.469], [2.706, 2.646, 4.184], [6.971, 4.17, 2.467], [4.199, 4.633, 2.286], [3.016, 6.527, 10.431], [5.734, 3.865, 7.823], [2.169, 7.585, 7.902], [0.357, 1.388, 10.048], [8.239, 5.312, 10.296], [0.509, 7.589, 1.346], [1.8, 1.873, 1.752], [9.438, 5.743, 2.665], [9.031, 3.115, 7.588], [8.924, 8.143, 6.772], [0.227, 9.866, 7.929], [3.097, 2.577, 9.512], [5.287, 2.226, 3.084], [4.505, 0.547, 5.358], [8.19, 1.371, 0.434], [3.337, 5.311, 8.038], [5.393, 6.318, 6.423], [5.401, 0.712, 8.278], [6.261, 9.572, 0.175], [10.435, 2.004, 4.213], [3.654, 2.85, 6.862], [9.871, 2.956, 1.847], [0.559, 4.763, 7.27], [4.684, 8.255, 8.387], [8.978, 8.877, 0.072], [5.437, 6.771, 3.45], [4.102, 0.784, 1.095], [2.642, 6.985, 3.437], [7.695, 1.2, 3.12], [10.273, 6.918, 8.9], [0.484, 7.129, 5.316], [7.871, 7.278, 4.725], [7.443, 7.776, 8.752], [2.378, 9.696, 9.998], [1.384, 5.012, 1.932], [0.388, 4.564, 9.898], [5.65, 4.084, 5.141], [0.903, 1.951, 6.786], [7.89, 8.027, 2.057], [8.35, 0.123, 8.361], [5.709, 6.395, 0.513], [2.904, 0.014, 7.271], [7.983, 5.453, 7.18], [5.839, 9.721, 3.213], [3.224, 5.399, 5.492], [3.73, 8.448, 5.463], [6.508, 9.203, 6.192], [6.004, 2.571, 10.219]], "Sn": [[6.17, 0.896, 4.333], [7.086, 7.264, 6.792], [1.713, 6.194, 6.516], [4.671, 9.612, 6.911], [9.344, 8.686, 8.652], [7.214, 3.598, 6.493], [1.172, 3.337, 2.989], [2.334, 1.045, 0.018], [0.682, 6.537, 3.162], [3.92, 6.512, 1.758], [10.36, 3.374, 5.877], [6.891, 0.713, 9.63], [2.631, 1.417, 5.784], [9.409, 5.093, 8.605], [7.21, 7.687, 0.193]], "Zn": [[8.681, 2.774, 3.409], [2.038, 4.094, 8.994], [6.762, 2.174, 1.612], [2.812, 8.977, 3.755], [1.054, 6.567, 10.39], [10.196, 1.263, 8.239], [8.096, 10.49, 6.433], [6.515, 4.532, 0.361], [7.956, 5.488, 3.737], [9.77, 4.758, 1.05], [3.486, 1.639, 2.725]]}}, "structure_relaxed_by_dft": {"cubic_cell_side_angstrom": 10.503, "positions_angstrom": {"Al": [[0.023, 0.184, 3.878], [9.849, 1.377, 0.977], [9.553, 8.254, 5.116], [9.695, 8.735, 1.747], [5.401, 3.998, 3.364], [3.62, 6.919, 8.794], [4.422, 4.534, 6.615]], "Ga": [[4.65, 2.437, 8.487], [4.285, 6.796, 4.903], [4.952, 9.726, 1.441], [6.718, 8.091, 3.47], [1.906, 9.367, 8.274]], "O": [[10.127, 0.011, 2.092], [9.386, 10.063, 5.096], [8.532, 3.943, 4.976], [0.731, 4.588, 4.535], [7.122, 1.629, 5.952], [1.769, 10.491, 4.331], [3.751, 8.508, 1.925], [10.187, 8.422, 3.464], [2.712, 2.657, 4.171], [6.973, 4.158, 2.474], [4.189, 4.595, 2.274], [3.005, 6.518, 10.412], [5.732, 3.864, 7.816], [2.167, 7.567, 7.886], [0.36, 1.374, 10.033], [8.194, 5.374, 10.288], [0.501, 7.572, 1.351], [1.792, 1.85, 1.757], [9.431, 5.7, 2.68], [9.014, 3.106, 7.589], [8.913, 8.141, 6.764], [0.225, 9.868, 7.897], [3.08, 2.574, 9.501], [5.296, 2.222, 3.09], [4.494, 0.548, 5.346], [8.178, 1.372, 0.43], [3.339, 5.294, 8.031], [5.392, 6.302, 6.404], [5.386, 0.7, 8.278], [6.267, 9.524, 0.175], [10.421, 2.016, 4.198], [3.65, 2.846, 6.856], [9.859, 2.958, 1.835], [0.55, 4.76, 7.256], [4.689, 8.228, 8.363], [8.978, 8.863, 0.072], [5.436, 6.729, 3.435], [4.118, 0.782, 1.075], [2.644, 6.956, 3.45], [7.692, 1.186, 3.125], [10.256, 6.92, 8.876], [0.479, 7.125, 5.307], [7.862, 7.269, 4.726], [7.428, 7.783, 8.732], [2.365, 9.668, 9.996], [1.409, 5.016, 1.921], [0.362, 4.553, 9.883], [5.643, 4.073, 5.137], [0.903, 1.958, 6.766], [7.89, 7.998, 2.054], [8.335, 0.129, 8.354], [5.681, 6.38, 0.517], [2.901, 0.029, 7.268], [7.973, 5.45, 7.168], [5.827, 9.698, 3.206], [3.219, 5.374, 5.488], [3.717, 8.439, 5.456], [6.497, 9.197, 6.166], [5.994, 2.581, 10.205]], "Sn": [[6.165, 0.883, 4.334], [7.071, 7.263, 6.788], [1.711, 6.184, 6.497], [4.661, 9.601, 6.9], [9.332, 8.693, 8.636], [7.206, 3.592, 6.49], [1.18, 3.342, 2.976], [2.335, 1.038, 0.02], [0.677, 6.527, 3.164], [3.888, 6.478, 1.753], [10.342, 3.375, 5.859], [6.874, 0.686, 9.626], [2.633, 1.422, 5.768], [9.387, 5.103, 8.591], [7.231, 7.618, 0.188]], "Zn": [[8.652, 2.785, 3.383], [2.021, 4.084, 8.971], [6.737, 2.142, 1.607], [2.816, 8.971, 3.742], [1.05, 6.567, 10.371], [10.176, 1.288, 8.223], [8.095, 10.488, 6.425], [6.469, 4.522, 0.369], [7.932, 5.494, 3.74], [9.74, 4.759, 1.043], [3.5, 1.665, 2.698]]}}, "run_times": ["melt and quench on the learned potential PET-MAD-S 1.6 (with VASP's single points, to correct its pressure), 6 runs (97 to 102 atoms): 2,079 to 4,234 s each on 16 vCPUs (AMD EPYC, Intel Xeon).", "r²SCAN+rVV10 relaxation in VASP, 6 runs (97 to 102 atoms): 504 to 1,843 s each on 16 vCPUs (AMD EPYC, Intel Xeon).", "r²SCAN response to a field in VASP, 4 runs (97 to 102 atoms): 1,440 to 2,712 s each on 16 vCPUs (AMD EPYC, Intel Xeon).", "r²SCAN+rVV10 force constants in VASP, 4 runs (97 to 102 atoms): 1,325 to 1,948 s each on 16 vCPUs (AMD EPYC, Intel Xeon).", "r²SCAN+rVV10 elastic constants in VASP, 5 runs (97 to 102 atoms): 1,999 to 3,051 s each on 16 vCPUs (AMD EPYC, Intel Xeon).", "HSE06 levels in VASP, 4 runs (97 to 102 atoms): 225 to 378 s each on 16 vCPUs (AMD EPYC, Intel Xeon).", "r²SCAN optical spectrum in VASP, 4 runs (97 to 102 atoms): 1,331 to 2,084 s each on 16 vCPUs (AMD EPYC, Intel Xeon).", "r²SCAN+rVV10 elastic constants in VASP, with no result: 3,029 s on 16 vCPUs (AMD EPYC)."]}